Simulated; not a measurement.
{"material": "Y6Pt13Ga4", "space_group": "Im-3m (229)", "method": "Plane-wave PAW DFT in our DFT code, on a perfect, fully ordered crystal, which may really be disordered, or stable only at another pressure or temperature. The main method, r²SCAN, relaxed it at 0 K within its space group, and searched its primitive cell for a lower electronic or magnetic state. Its Fermi surface is in r²SCAN, PBEsol, LAK (the meta-GGA of Lebeda, Aschebrock and Kümmel), HSE06 and r²SCAN with spin–orbit coupling, all from that structure and any moments, with no further search. Spin–orbit coupling is left out unless it's named. The interpolated bands were cut into sheets at a row of energies, for a thermal mean at 295 K, and Chambers's formula was summed over the electrons' semiclassical orbits on them, without magnetic breakdown. Except in any section on phonons, the scattering isn't calculated. Every state is assumed to have either the same mean free path λ or the same relaxation time, whose size then cancels from the weak-field Hall coefficient. In r²SCAN, PBEsol, LAK, HSE06 and r²SCAN with spin–orbit coupling the sheets are the program's coarser ones, since the run with the usual ones failed. The Hall tensors for assumed scattering in r²SCAN, PBEsol, LAK, HSE06 and r²SCAN with spin–orbit coupling, at 295 K, and any bands' parts of them, come instead from further runs, in which our own code summed the weak-field limit of Chambers's formula over the sheets' triangles, with no orbits. Those sheets were cut at the usual accuracy, though in r²SCAN and HSE06 without the program's optional refinement.", "definitions": "The Hall tensor R is that of E = (R B) × J, and is negative for electrons. Its mean is a third of its trace. The Hall density is 1/|eR|, from that mean, and counts the carriers only for a single round pocket. ρλ is the resistivity times an equal path, and its mean is that of the mean conductivity. The Hall mobility is the size of the mean R over the mean resistivity, so in an anisotropic metal it mixes directions. It's left out where the anisotropy is extreme, or puts it above the mobility for every choice of axes. The ballistic conductance is per area of the named plane. x lies along a, y in the plane of a and b, and z at right angles to both.", "tests": "Our tests, as shares of a Hall tensor's largest component (or of 0.5e-10 m³/C, if that is more), for assumed scattering: in the main method, finer meshes and sheets moved about 4,000 metals' tensors at 0 K by a median 0.3%, about one in 100 by over 10%, and the worst by 56%. Our own sum over the triangles stands in for the orbits where the usual sheets failed, where ρλ differs over tenfold between directions, or where the tensors at 0 and 295 K lie very far apart. In PBEsol, VASP with BoltzTraP2 repeated 131 cells of up to 8 atoms within a median 2.5% for equal paths and 5% for equal times, though a tenth were over about 20% off, and the worst 73%. The finer settings moved the mean transverse magnetoresistance at 100 T nm by a median 0.3% of itself and up to 20%, where it's over 0.001%. HSE06's k-mesh is twice as coarse as the others', and neither it nor the phonons' meshes were tested.", "lab_check": "Our Hall coefficients missed their lab check, which was fixed beforehand for equal paths. In 15 nonmagnetic compounds at room temperature, two of them silicides and none an aluminide, the main method's differed from the measured ones by a median 59%, with one sign wrong, and 5 of 14 elements' signs were wrong too. For equal times the compounds' differed by 57%, with no sign wrong. With the phonons' own scattering they differed by 39%, with no sign wrong, in the 14 that gave a value. Most of the measurements are of films or were read off figures, and three doubtful ones were left out. Other studies of three of our worst misses, which we looked for only afterwards, differ from those used by up to tenfold and lie nearer to ours, so these figures may overstate our errors up to twofold.", "doubts": ["Some of these results are doubtful; see the notes after them."], "with_the_phonons'_scattering": "Its phonons weren't calculated, so its stability is unchecked too.", "Hall_coefficient_at_295_K_for_assumed_scattering_1e-10_m3_C": {"r²SCAN": {"equal_mean_free_paths": 1.18, "equal_relaxation_times": -3.94}, "PBEsol": {"equal_mean_free_paths": 2.25, "equal_relaxation_times": -2.36}, "LAK": {"equal_mean_free_paths": -0.147, "equal_relaxation_times": -5.54}, "HSE06": {"equal_mean_free_paths": -2.0, "equal_relaxation_times": -7.13}, "r²SCAN with spin–orbit coupling": {"equal_mean_free_paths": -2.06, "equal_relaxation_times": -9.64}}, "its_mean_for_equal_paths": {"sign": "The methods disagree on its sign.", "range_across_methods_1e-10_m3_C": 4.31, "as_percent_of_their_mean_size": 280.0, "equal_times_give_the_opposite_sign_in": ["r²SCAN", "PBEsol"]}, "from_that_mean": {"LAK": {"sign": "as of electrons", "Hall_density_1e22_per_cm3": 42.4, "Hall_density_per_atom": 7.89, "Hall_mobility_for_each_nm_of_path_cm2_V_s": 0.0492}, "HSE06": {"sign": "as of electrons", "Hall_density_1e22_per_cm3": 3.12, "Hall_density_per_atom": 0.582, "Hall_mobility_for_each_nm_of_path_cm2_V_s": 0.634}, "r²SCAN with spin–orbit coupling": {"sign": "as of electrons", "Hall_density_1e22_per_cm3": 3.03, "Hall_density_per_atom": 0.564, "Hall_mobility_for_each_nm_of_path_cm2_V_s": 0.585}}, "by_band_in_r²SCAN_for_equal_paths": {"about": "The bands near the Fermi level, upwards in energy, but for those with next to no part. Two that a screw axis sticks together on a face of the zone count as one.", "bands": [{"percent_of_the_conductivity": 0.2, "part_of_the_mean_Hall_coefficient_1e-10_m3_C": 0.248}, {"percent_of_the_conductivity": 0.6, "part_of_the_mean_Hall_coefficient_1e-10_m3_C": 0.545}, {"percent_of_the_conductivity": 1.7, "part_of_the_mean_Hall_coefficient_1e-10_m3_C": 1.02}, {"percent_of_the_conductivity": 2.9, "part_of_the_mean_Hall_coefficient_1e-10_m3_C": 1.08}, {"percent_of_the_conductivity": 38.2, "part_of_the_mean_Hall_coefficient_1e-10_m3_C": 4.23}, {"percent_of_the_conductivity": 56.3, "part_of_the_mean_Hall_coefficient_1e-10_m3_C": -5.87}, {"percent_of_the_conductivity": 0.1, "part_of_the_mean_Hall_coefficient_1e-10_m3_C": -0.077}]}, "magnetoresistance": {"about": "The rise of the resistivity in a field, in % and to no finer than 0.001, for equal paths. It depends only on the field times the path. A mean is over fields and currents along x, y and z. These values have no lab check.", "transverse_mean": {"r²SCAN": {"100 T nm": 3.1, "1000 T nm": 63.0}, "PBEsol": {"100 T nm": 2.8, "1000 T nm": 59.0}, "LAK": {"100 T nm": 3.2, "1000 T nm": 64.0}, "HSE06": {"100 T nm": 2.5, "1000 T nm": 55.0}, "r²SCAN with spin–orbit coupling": {"100 T nm": 2.0, "1000 T nm": 59.0}}, "longitudinal_mean": {"r²SCAN": {"100 T nm": 1.4, "1000 T nm": 24.0}, "PBEsol": {"100 T nm": 1.3, "1000 T nm": 25.0}, "LAK": {"100 T nm": 1.4, "1000 T nm": 24.0}, "HSE06": {"100 T nm": 1.0, "1000 T nm": 24.0}, "r²SCAN with spin–orbit coupling": {"100 T nm": 0.86, "1000 T nm": 23.0}}}, "Fermi_surface": {"r²SCAN": {"rho_lambda_1e-16_ohm_m2": 30.1, "mean_speed_1e5_m_s": 4.64, "ballistic_conductance_1e15_S_m2": {"(001)": 0.245, "(110)": 0.248, "(111)": 0.252}}, "PBEsol": {"rho_lambda_1e-16_ohm_m2": 30.8, "mean_speed_1e5_m_s": 4.42, "ballistic_conductance_1e15_S_m2": {"(001)": 0.242, "(110)": 0.243, "(111)": 0.245}}, "LAK": {"rho_lambda_1e-16_ohm_m2": 29.9, "mean_speed_1e5_m_s": 4.63, "ballistic_conductance_1e15_S_m2": {"(001)": 0.245, "(110)": 0.25, "(111)": 0.254}}, "HSE06": {"rho_lambda_1e-16_ohm_m2": 31.5, "mean_speed_1e5_m_s": 5.6, "ballistic_conductance_1e15_S_m2": {"(001)": 0.234, "(110)": 0.238, "(111)": 0.241}}, "r²SCAN with spin–orbit coupling": {"rho_lambda_1e-16_ohm_m2": 35.3, "mean_speed_1e5_m_s": 4.03, "ballistic_conductance_1e15_S_m2": {"(001)": 0.203, "(110)": 0.213, "(111)": 0.219}}}, "at_0_K": {"Hall_coefficient_1e-10_m3_C": {"r²SCAN": {"equal_mean_free_paths": 1.29, "equal_relaxation_times": -4.24}}, "largest_change_of_a_component_with_finer_meshes_and_sheets_in_r²SCAN": {"equal_mean_free_paths": {"1e-10_m3_C": 0.002, "percent_of_the_largest_component": 0.2}, "equal_relaxation_times": {"1e-10_m3_C": 0.004, "percent_of_the_largest_component": 0.1}}}, "copper_calculated_likewise": {"Hall_coefficient_at_295_K_1e-10_m3_C": {"with_the_phonons'_scattering": {"r²SCAN": -0.399, "PBEsol": -0.389, "RPBE": -0.477}, "equal_mean_free_paths": {"r²SCAN": -0.357, "PBEsol": -0.358, "LAK": -0.35, "HSE06": -0.375}, "equal_relaxation_times": {"r²SCAN": -0.452, "PBEsol": -0.453, "LAK": -0.444, "HSE06": -0.472}}, "transverse_magnetoresistance_at_100_T_nm_percent": {"r²SCAN": 0.027, "PBEsol": 0.027, "LAK": 0.027, "HSE06": 0.028}}, "structure_in_r²SCAN": {"conventional_cell": {"lengths_A": [9.4971, 9.4971, 9.4971], "angles_deg": [90.0, 90.0, 90.0]}, "primitive_vectors_A": [[-4.7486, 4.7486, 4.7486], [4.7486, -4.7486, 4.7486], [4.7486, 4.7486, -4.7486]], "fractional_sites": [["Y", 0.0, 0.3006, 0.3006], ["Y", 0.0, 0.6994, 0.6994], ["Y", 0.3006, 0.0, 0.3006], ["Y", 0.6994, 0.0, 0.6994], ["Y", 0.3006, 0.3006, 0.0], ["Y", 0.6994, 0.6994, 0.0], ["Pt", 0.0, 0.0, 0.0], ["Pt", 0.6439, 0.322, 0.322], ["Pt", 0.0, 0.322, 0.678], ["Pt", 0.0, 0.678, 0.322], ["Pt", 0.3561, 0.678, 0.678], ["Pt", 0.322, 0.6439, 0.322], ["Pt", 0.678, 0.0, 0.322], ["Pt", 0.322, 0.0, 0.678], ["Pt", 0.678, 0.3561, 0.678], ["Pt", 0.322, 0.322, 0.6439], ["Pt", 0.322, 0.678, 0.0], ["Pt", 0.678, 0.322, 0.0], ["Pt", 0.678, 0.678, 0.3561], ["Ga", 0.5, 0.5, 0.5], ["Ga", 0.0, 0.0, 0.5], ["Ga", 0.0, 0.5, 0.0], ["Ga", 0.5, 0.0, 0.0]]}, "notes_on_the_results": {"doubts": ["In HSE06 the program warned of a possible lower state, with a gap or unpaired spins, though true metals can get that warning too. None was searched for.", "The mean Hall coefficient's sign depends on the scattering: r²SCAN's for equal paths is the opposite of that for equal times, and so may be wrong.", "In r²SCAN its bands' parts of the mean Hall coefficient for equal paths nearly cancel, so unequal scattering could change even its sign."]}, "run_times": ["r²SCAN relaxation of the crystal, with a search for lower electronic states, in our DFT code (23 atoms): 363 s on 32 vCPUs (Intel Xeon).", "r²SCAN Fermi sheets at 295 K, with their orbits in a magnetic field, in our DFT code, in which at least one calculation stopped for want of memory: 150 s on 16 vCPUs (Intel Xeon).", "r²SCAN Fermi sheets at 295 K, with their orbits in a magnetic field, in our DFT code (23 atoms): 587 s on 16 vCPUs (Intel Xeon).", "r²SCAN Fermi sheets at 0 K, with their orbits in a magnetic field, in our DFT code, 2 runs (23 atoms): 37 to 101 s each on 16 vCPUs (AMD EPYC).", "PBEsol Fermi sheets at 295 K, with their orbits in a magnetic field, in our DFT code, in which at least one calculation stopped for want of memory: 151 s on 16 vCPUs (Intel Xeon).", "PBEsol Fermi sheets at 295 K, with their orbits in a magnetic field, in our DFT code (23 atoms): 29 s on 16 vCPUs (AMD EPYC).", "LAK Fermi sheets at 295 K, with their orbits in a magnetic field, in our DFT code, in which at least one calculation stopped for want of memory: 268 s on 16 vCPUs (Intel Xeon).", "LAK Fermi sheets at 295 K, with their orbits in a magnetic field, in our DFT code (23 atoms): 74 s on 16 vCPUs (Intel Xeon).", "HSE06 Fermi sheets at 295 K, with their orbits in a magnetic field, in our DFT code, in which at least one calculation stopped for want of memory: 151 s on 16 vCPUs (AMD EPYC).", "HSE06 Fermi sheets at 295 K, with their orbits in a magnetic field, in our DFT code (23 atoms): 140 s on 16 vCPUs (Intel Xeon).", "r²SCAN with spin–orbit coupling Fermi sheets at 295 K, with their orbits in a magnetic field, in our DFT code, in which at least one calculation stopped for want of memory: 235 s on 16 vCPUs (Intel Xeon).", "r²SCAN with spin–orbit coupling Fermi sheets at 295 K, with their orbits in a magnetic field, in our DFT code (23 atoms): 376 s on 16 vCPUs (Intel Xeon).", "r²SCAN Fermi sheets at 295 K, for the sum over their triangles, in our DFT code (23 atoms): 130 s on 16 vCPUs (Intel Xeon).", "PBEsol Fermi sheets at 295 K, for the sum over their triangles, in our DFT code, 2 runs (23 atoms): 134 to 215 s each on 16 vCPUs (AMD EPYC).", "LAK Fermi sheets at 295 K, for the sum over their triangles, in our DFT code, 2 runs (23 atoms): 63 to 269 s each on 16 vCPUs (AMD EPYC).", "HSE06 Fermi sheets at 295 K, for the sum over their triangles, in our DFT code (23 atoms): 99 s on 16 vCPUs (AMD EPYC).", "r²SCAN with spin–orbit coupling Fermi sheets at 295 K, for the sum over their triangles, in our DFT code, 2 runs (23 atoms): 259 to 939 s each on 16 vCPUs (Intel Xeon)."]}